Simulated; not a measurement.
{"formula": "BaSe", "space_group": "Fm-3m", "property": "spin–orbit splittings at the band edges", "method": {"name": "r²SCAN with spin–orbit coupling", "program": "dft", "known_error": "In our tests on 11 semiconductors with no atom heavier than tellurium, r²SCAN's split-off energies were typically 5% under the measured ones (in Carrier and Wei, arXiv:cond-mat/0403409), while its gaps are usually too narrow, and its spin splittings have had only one test against measurement (Sakano et al., arXiv:1205.3005)."}, "notes": ["The bands, and so the gap, were made self-consistent with spin–orbit coupling, with no atom moved.", "The crystal has an inversion, which with time reversal keeps every level twofold, so no band's spins are split.", "The remaining notes are on the crystal's structure and ground state.", "The gap in r²SCAN+rVV10 is typically 20 to 30% too narrow, by our tests."], "values": {"r²SCAN_gap_without_the_coupling_eV": 2.36, "r²SCAN_gap_with_the_coupling_eV": 2.23, "valence_top_at": "Γ", "conduction_bottom_at": "X", "valence_split_off_energy_eV": 0.41, "valence_spin_splitting_meV": 0, "valence_spin_splitting_coefficient_α_eV_Å": 0, "conduction_spin_splitting_meV": 0, "conduction_spin_splitting_coefficient_α_eV_Å": 0}, "measured": ["Measured: band gap 3.6 eV.", "Measured: band gap 3.58 eV.", "Measured: band gap 3.7 eV."], "structure": {"cell": {"a": 6.608}, "sites": [["Ba", "4a", 0, 0, 0], ["Se", "4b", 0.5, 0.5, 0.5]], "relaxed_in": "r²SCAN+rVV10", "starting_structure": "a measured one from the Crystallography Open Database"}, "ground_state": {"method": "r²SCAN+rVV10", "program": "dft", "energy_above_hull_meV_per_atom": 0, "magnetic_order": "none"}, "notes_on_the_results": {"notes": ["Without the coupling, the valence edge at Γ is a threefold level. With it, the edge there is fourfold, counting spins, and a twofold level lies 407 meV lower, which is the split-off energy.", "Without the coupling, the conduction edge isn't a threefold level that lies clear of the other bands, so it gets no split-off energy."]}, "run_times": {"this_property": ["r²SCAN single point, 2 runs (2 atoms): 1 s (5×5×5 k-mesh) and 1 s (8×8×8 k-mesh) on 4 vCPUs (Intel Xeon).", "r²SCAN single point with band energies, 3 runs (2 atoms, 5×5×5 k-mesh): from 1 s (bands at 47 k-points) to 1 s (bands at 11 k-points) on 4 vCPUs (Intel Xeon), summing to 3 s.", "r²SCAN+SOC single point with band energies (2 atoms, 5×5×5 k-mesh, with a search for the band edges): 8 s on 4 vCPUs (Intel Xeon).", "Together these used 52 vCPU-seconds."]}}